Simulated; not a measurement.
{"formula": "Sc2ZrInN", "space_group": "P4/mmm", "property": "plasma frequency and Fermi velocity", "method": {"name": "r²SCAN", "program": "The DFT code and BoltzTraP2 26.3.1", "known_error": "In our tests on 28 metals, its plasma frequencies missed the measured ones by 13% in the median and were mostly too high, most of all in the magnets Fe and FeSn, at 1.7 and 2.6 times the measured."}, "notes": ["BoltzTraP2 interpolated the bands from 224 irreducible k-points. The sums over the Fermi surface are at 300 K, without spin–orbit coupling. The plasma frequency is Drude's, unscreened. All electrons are taken to have one mean free path λ, which isn't calculated. Correlations that make electrons heavier are left out."], "values": {"plasma_frequency_eV": 3.59, "rms_fermi_velocity_1e5_m_per_s": 4.24, "resistivity_times_mean_free_path_1e-16_ohm_m2": 16.4, "lowest_plasma_frequency_eV": 3.42, "highest_plasma_frequency_eV": 3.9, "resistivity_times_mean_free_path_along_best_axis_1e-16_ohm_m2": 14.9, "resistivity_times_mean_free_path_along_worst_axis_1e-16_ohm_m2": 17.2}, "structure": {"cell": {"a": 4.453, "c": 4.499}, "sites": [["Sc", "2e", 0, 0.5, 0.5], ["Zr", "1a", 0, 0, 0], ["In", "1c", 0.5, 0.5, 0], ["N", "1b", 0, 0, 0.5]], "relaxed_in": "r²SCAN", "starting_structure": "a calculated one from the Alexandria database"}, "ground_state": {"method": "r²SCAN", "program": "dft", "energy_above_hull_meV_per_atom": 32, "magnetic_order": "none"}, "notes_on_the_results": {"notes": ["The plasma frequency is 3.42 eV in the ab plane and 3.90 along c, with a root mean square of 3.59. On their own k-mesh, these sums have 0.49 states per eV and atom at the Fermi level.", "The resistivity times λ is 17.2 × 10⁻¹⁶ Ω m² in the ab plane and 14.9 along c, with a harmonic mean of 16.4."]}, "run_times": {"this_property": ["r²SCAN single point with band energies, 3 runs (5 atoms, 490 k-points): from 7 s (bands at 100 k-points) to 17 s (bands at 320 k-points) on 4 vCPUs (AMD EPYC), summing to 34 s.", "BoltzTraP2, band interpolation and Boltzmann transport, 2 runs (5 atoms, 3 bands): 3 s (100 irreducible k-points) and 4 s (224 irreducible k-points) on 4 vCPUs (AMD EPYC).", "Together these used 2.7 vCPU-minutes."]}}